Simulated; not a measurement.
{"formula": "K2Tl2HgBr6", "space_group": "C2/m", "property": "refractive index and optical absorption", "method": {"name": "r²SCAN+rVV10 by independent particles, moved to HSE06's gap, without excitons, local fields, phonons or spin–orbit coupling", "program": "dft", "known_error": "In our tests on 54 crystals with direct gaps over 1.2 eV, it missed the refractive index measured below the gap by 3% on average, while Abbe numbers were about a quarter too high, and absorption near the edge was often only half the measured."}, "notes": ["If p, d or f levels of Tl and Hg form a band edge, spin–orbit coupling mixes them, which can brighten a weak or forbidden transition, though not one that parity forbids, and can shrink the spread between polarisations.", "The onsets share the error of HSE06's gap. In our tests on 150 semiconductors to which it gave 1 to 4 eV, HSE06 missed the measured gap by 0.3 eV on average, and was up to about 1 eV too narrow in ionic ones.", "In our tests on five halides of Tl or Pb, HSE06's gap with the coupling was 0.4 to 1.0 eV narrower than the measured one.", "Coordinates of k are in the reciprocal axes of the conventional cell.", "The remaining notes are on the crystal's structure and ground state.", "Without spin–orbit coupling, the gap in r²SCAN+rVV10 of a halide of Tl or Pb is typically about 10% too narrow."], "caution": "Some of these results are doubtful; see the notes after them.", "values": {"refractive_index_at_long_wavelengths": 1.99, "electronic_permittivity": 3.94, "refractive_index_at_589_nm": 2.09, "refractive_index_at_589_nm_by_polarisation": {"at 27° from a": 2.0, "along b": 2.12, "at 47° from c": 2.16}, "birefringence_at_long_wavelengths": 0.094, "birefringence_at_589_nm": 0.153, "abbe_number": 10, "onset_of_direct_absorption_at_1_per_μm_eV": 2.92, "onset_above_band_gap_eV": 0.13, "onset_of_direct_absorption_at_10_per_μm_eV": 3.26, "direct_absorption_at_589_nm_per_μm": 0, "efficiency_of_an_ideal_solar_cell_0.5_μm_thick_by_direct_absorption_percent": 5.4}, "structure": {"cell": {"a": 8.037, "b": 13.121, "c": 7.807, "beta": 109.48}, "sites": [["K", "4g", 0, 0.3393, 0], ["Tl", "4h", 0, 0.1825, 0.5], ["Hg", "2a", 0, 0, 0], ["Br", "4i", 0.2084, 0, 0.7616], ["Br", "8j", 0.2243, 0.149, 0.2231]], "relaxed_in": "r²SCAN+rVV10", "starting_structure": "a calculated one from the Alexandria database"}, "ground_state": {"method": "r²SCAN+rVV10", "program": "dft", "energy_above_hull_meV_per_atom": 59, "magnetic_order": "none"}, "notes_on_the_results": {"notes": ["Every transition is moved up by 0.57 eV, which makes the least direct gap 2.80 eV, as in HSE06. That is also its band gap, to within 0.02 eV.", "The transition across r²SCAN+rVV10's least direct gap, at a point near k = (0.59, 0.01, −0.05), is weak: its Kane energy 2|p|²/m is 0.02 eV, as a mean over polarisations. The first transition at that point whose mean Kane energy is 1 eV or more lies 0.66 eV higher.", "Some polarisation reaches 1 per μm at 2.90 eV, and at 3.34 eV all of them do, a spread of 0.44 eV. The first polarisation lies along b and the last at 34° from a, 90° apart.", "Up to 10 eV, the mean ε₂, smoothed by 0.1 eV, has 5 peaks, of which the lowest in energy and the most prominent are 2.8 at 3.4 eV, 2.2 at 4.3 eV, 5.9 at 5.5 eV and 4.6 at 6.3 eV.", "Sunlight (AM1.5G) offers 3.2 mA/cm² above the band gap of 2.79 eV, of which a film 500 nm thick on a mirror, with no reflection at its front, absorbs 2.4. With only the radiative loss of a perfect absorber with that gap, a film's efficiency would be 5.4%.", "Spin–orbit coupling, which is left out, narrows the least direct gap by 0.07 eV, and may move the onsets by as much. The Abbe number would be lower, with the edge so near to blue light."]}, "run_times": {"this_property": ["HSE06 single point with band energies (11 atoms, 3×3×3 k-mesh, bands at 10 k-points): 31 s on 16 vCPUs (Intel Xeon).", "r²SCAN+rVV10 single point with independent-particle optics (11 atoms, 45 k-points, 120 bands, k·p interpolation between the k-points): 62 s on 4 vCPUs (Intel Xeon).", "r²SCAN+rVV10 single point with independent-particle optics (11 atoms, 45 k-points, 1 k-point for the optics, 23 empty bands): 30 s on 4 vCPUs (Intel Xeon).", "Together these used 14 vCPU-minutes."]}}